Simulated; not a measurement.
{"formula": "MnZrS3", "space_group": "P2_1/m", "property": "magnetic ground state among collinear orders", "method": {"name": "r²SCAN", "program": "dft", "known_error": "On insulators without a U in our tests, it told rightly whether a magnet has a net moment or is an antiferromagnet in 124 of 135, missed measured ordered moments by 0.4 μB on average, and gave an order to 9 of 22 that really have none. Its competing phases and elements may have used one too. Put on one zero, their energies agreed within 0.13 meV per atom in nine of ten, but about one magnetic run in fifty ended in another state."}, "notes": ["The moments are spins alone, and a site's is that within a sphere whose radius is about 0.4 of its atom's shortest bond.", "A label such as S1 counts that element's sites, in the structure's order."], "caution": "Some of these results are doubtful; see the notes after them.", "values": {"magnetic_order": "antiferromagnetic", "kind_of_order_is_decided_in_this_method": true, "net_moment_μB_per_formula_unit": 0.0, "site_moments_μB": {"Mn": [4.22, -4.22], "S1": [0.04, -0.04], "S3": [0.04, -0.04]}, "list_of_orders": [{"order": "spins opposed in 3/4 of the Mn–Mn pairs at 3.61 Å, half at 5.50 Å and all at 7.30 Å", "energy_meV_per_magnetic_atom": -33}, {"order": "spins opposed in 3/4 of the Mn–Mn pairs at 3.61 Å, half at 5.50 Å and none at 7.30 Å", "energy_meV_per_magnetic_atom": -33}, {"order": "the ground state's order (spins opposed in half of the Mn–Mn pairs at 3.61 Å, none at 5.50 Å and all at 7.30 Å)", "energy_meV_per_magnetic_atom": -31}, {"order": "spins opposed in half of the Mn–Mn pairs at 3.61 Å, all at 5.50 Å and none at 7.30 Å", "energy_meV_per_magnetic_atom": -30}, {"order": "parallel spins", "energy_meV_per_magnetic_atom": 0}]}, "structure": {"cell": {"a": 7.196, "b": 3.608, "c": 7.27, "beta": 95.43}, "sites": [["Mn", "2e", 0.1321, 0.25, 0.1737], ["Zr", "2e", 0.6193, 0.25, 0.2649], ["S", "2e", 0.1161, 0.25, 0.8229], ["S", "2e", 0.32, 0.25, 0.4756], ["S", "2e", 0.6209, 0.25, 0.8861]], "relaxed_in": "r²SCAN", "starting_structure": "a calculated one from the Alexandria database"}, "ground_state": {"method": "r²SCAN", "program": "dft", "energy_above_hull_meV_per_atom": 63}, "notes_on_the_results": {"notes": ["By their coarse meshes of k-points, the list's energies can be several meV off.", "Spins are opposed in all of the Mn–Mn pairs at 3.51 Å and in none at 3.61 Å. The spins form (101) layers 1.9 to 3.0 Å apart, two up and two down.", "This is the lowest state found from 13 collinear starts. The list's distances and energies, per Mn, are from rougher runs with fewer k-points, on the structure relaxed from parallel spins. With the two compared states relaxed and with the full k-points, this state lies 35 meV per Mn below parallel spins. The order that is lowest in the list ends 0.1 meV per Mn above this one. The list leaves out further states, from −30 up.", "Without a U, the gap in r²SCAN of a compound with moments on an open d shell can be several times too narrow."]}}